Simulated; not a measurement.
{"formula": "AgBiCoF6", "space_group": "P-31c", "property": "effective masses", "method": {"name": "r²SCAN+U without spin–orbit coupling or phonons, as the bare bands' conductivity masses, averaged over each edge's carriers at 300 K", "program": "The DFT code and BoltzTraP2 26.3.1"}, "notes": ["A carrier's mass is the harmonic mean over directions.", "The distance to the next band is the least at one k-point, among the states within 0.1 eV of the edge.", "Spin–orbit coupling on its heavy atoms can change the masses markedly.", "The moments are held in their order, which a real crystal may have lost at 300 K. Another order, even of nearly the same energy, can halve or double a heavy mass.", "These masses can depend strongly on the U, and with the same U two codes differed by a quarter in one of our tests. Real carriers in such a crystal may hop as small polarons, which are left out.", "Coordinates of k are in the reciprocal axes of the conventional cell.", "The remaining notes are on the crystal's structure and ground state.", "In our tests on five chlorides and bromides, the gap in r²SCAN with a U was up to 1.5 eV too narrow. We have tested no fluoride, whose gap may be several eV too narrow.", "With spin–orbit coupling a gap in r²SCAN+U is usually too narrow, so it needn't be nearer the real one than the gap without.", "r²SCAN+U can choose the wrong magnetic order, or give one to a crystal that really has none."], "caution": "Some of these results are doubtful; see the notes after them.", "values": {"electron_mass_mₑ": 1.4, "electron_masses_by_direction_mₑ": {"in the ab plane": 1.2, "along c": 1.7}, "electron_density_of_states_mass_mₑ": 1.3, "effective_density_of_conduction_states_at_300_K_per_cm3": 3.8e+19, "conduction_bottom_at": "Γ", "distance_to_the_next_conduction_band_of_its_spin_eV": 0.36, "hole_mass_mₑ": 8.2, "hole_masses_by_direction_mₑ": {"in the ab plane": 8.1, "along c": 8.6}, "hole_density_of_states_mass_mₑ": 8.6, "effective_density_of_valence_states_at_300_K_per_cm3": 6.3e+20, "valence_top_at": "near k = (0.65, −0.32, 0.31)", "distance_to_the_next_valence_band_of_its_spin_eV": 0.0}, "structure": {"cell": {"a": 5.863, "c": 9.275}, "sites": [["Ag", "2b", 0, 0, 0], ["Bi", "2c", "1/3", "2/3", 0.25], ["Co", "2d", "2/3", "1/3", 0.25], ["F", "12i", 0.029, 0.376, 0.6341]], "relaxed_in": "r²SCAN+U (U = 2.3 eV on Co)", "starting_structure": "a calculated one from the Alexandria database"}, "ground_state": {"method": "r²SCAN+U", "program": "dft", "energy_above_hull_meV_per_atom": 97, "magnetic_order": "antiferromagnetic", "kind_of_order_is_decided_in_this_method": false}, "notes_on_the_results": {"notes": ["The remaining notes are on the crystal's structure and ground state.", "The magnetic order is undecided, since the lowest states are too close to rank with confidence."], "on_the_method": {"known_error": "We have no test on magnets or on bands as narrow as its holes', whose masses depend strongly on the functional and the U, and whose real carriers often hop as small polarons."}}, "run_times": {"this_property": ["r²SCAN+U single point with band energies, 6 runs (18 atoms, 196 k-points, spin-polarised): from 19 s (bands at 1 k-point) to 2.0 min (bands at 320 k-points) on 16 vCPUs (AMD EPYC), summing to 5.2 min.", "BoltzTraP2, band interpolation and Boltzmann transport (18 atoms, 12 bands, 155 irreducible k-points): 6 s on 4 vCPUs (AMD EPYC).", "Together these used 84 vCPU-minutes."]}}